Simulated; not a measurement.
{"formula": "CsCN5", "space_group": "P2_1/c", "property": "relaxed structure and formation energy", "method": {"name": "r²SCAN", "program": "dft", "known_error": "On compounds other than oxides and halides in our tests, it missed measured formation enthalpies by 0.06 eV per atom and volumes by 1.6% on average. Its competing phases and elements may have used one too. Put on one zero, their energies agreed within 0.13 meV per atom in nine of ten, but about one magnetic run in fifty ended in another state."}, "notes": ["A learned potential took the relaxation's first steps, and DFT finished it. No distortion of lower symmetry was looked for, except any that an order of spins or orbitals brings, so the crystal may be unstable against one.", "The hull is built from a list of measured and predicted phases of these elements, in the same method. Most of those were relaxed by a learned potential and then loosely by DFT, which in a few left the potential's cell as it was.", "A label such as N1 counts that element's sites, in the structure's order.", "The formation energy is relative to bcc Cs, graphite and N₂ molecules.", "Our list of phases has no other structure of this formula, so none was compared.", "The gap in r²SCAN is typically 20 to 30% too narrow, by our tests."], "values": {"formation_energy_eV_per_atom": 0.031, "energy_above_hull_meV_per_atom": 244, "cohesive_energy_eV_per_atom": 4.58, "band_gap_eV": 2.41, "gap_is_direct": true, "least_direct_gap_eV": 2.41, "density_g_per_cm3": 3.11, "volume_Å3_per_atom": 16.42, "magnetic_order": "none", "dimensions_of_bonding": 3, "is_polar": false, "nearest_neighbours_Å": {"N–N": 1.26, "C–N": 1.34, "Cs–N": 3.24}, "neighbours": {"Cs": "12 N at 3.24 to 3.65 Å [4 more N at 4.08 to 4.17 Å]", "C": "3 N (2 at 1.34 and 1 at 1.38 Å)", "N1": "1 N at 1.26 Å, 1 C at 1.38 Å (N–N–C 114°) and 1 Cs at 3.34 Å", "N2": "1 N at 1.33 Å, 1 C at 1.34 Å (N–N–C 104°) and 3 Cs (1 at 3.29, 1 at 3.30 and 1 at 3.65 Å)", "N3": "2 N at 1.32 and 1.33 Å (110° apart) and 2 Cs at 3.26 and 3.38 Å", "N4": "1 N at 1.32 Å, 1 C at 1.34 Å (N–N–C 105°) and 2 Cs at 3.34 and 3.50 Å", "N5": "2 N at 1.33 Å (110° apart) and 3 Cs (1 at 3.24, 1 at 3.29 and 1 at 3.35 Å)"}, "shortest_distances_of_other_pairs_Å": {"Cs–C": 4.04}, "lowest_mixture_of_other_formulas": [{"formula": "N2", "space_group": "Pa-3", "share_of_atoms": 0.476, "formation_energy_eV_per_atom": -0.016, "structure_is_from": "the Materials Project"}, {"formula": "CsC2N3", "space_group": "P1", "share_of_atoms": 0.286, "formation_energy_eV_per_atom": -0.25, "structure_is_from": "our own calculations"}, {"formula": "Cs2CN2", "space_group": "C2/m", "share_of_atoms": 0.238, "formation_energy_eV_per_atom": -0.566, "structure_is_from": "the Materials Project"}], "energy_above_that_mixture_meV_per_atom": 244}, "measured": ["Measured at an unlisted temperature: a = 4.439 Å, b = 8.715 Å, c = 11.860 Å and β = 93.83° (Meng, Acta Crystallographica E, 2011; COD 2229779). The relaxed volume is 0.4% larger. In the measured cell, the relaxed fractional coordinates put every atom within 0.04 Å of its measured place.", "Measured: volume 16.35 Å³/atom (293 K, diffraction)."], "structure": {"cell": {"a": 4.438, "b": 8.737, "c": 11.881, "beta": 93.81}, "sites": [["Cs", "4e", 0.0886, 0.0276, 0.1909], ["C", "4e", 0.2729, 0.6432, 0.0158], ["N", "4e", 0.0575, 0.5455, 0.9661], ["N", "4e", 0.3803, 0.6496, 0.1242], ["N", "4e", 0.3971, 0.1823, 0.9769], ["N", "4e", 0.4075, 0.7466, 0.952], ["N", "4e", 0.413, 0.2405, 0.8739]], "relaxed_in": "r²SCAN", "before_relaxation": {"source": "a measured one from the Crystallography Open Database", "space_group": "P2_1/c", "cell": {"a": 4.439, "b": 8.715, "c": 11.86, "beta": 93.83}, "sites": [["Cs", "4e", 0.0896, 0.0291, 0.1902], ["C", "4e", 0.2743, 0.6464, 0.0171], ["N", "4e", 0.0545, 0.5464, 0.9666], ["N", "4e", 0.3813, 0.6483, 0.1244], ["N", "4e", 0.3977, 0.1805, 0.9744], ["N", "4e", 0.4029, 0.7485, 0.9523], ["N", "4e", 0.4099, 0.2386, 0.8729]]}}, "notes_on_the_results": {"notes": ["No moments survive from a start with parallel spins.", "The band gap is direct, at the zone-boundary point k = (0.5, 0, 0). The valence bands are as high at a point near k = (0.37, 0, −0.05), to within 0.01 eV. Here k is in the reciprocal axes of the conventional cell."]}, "run_times": {"relaxation_and_ground_state": ["The learned potential PET-MAD, first guess at the structure, which DFT may not use (28 atoms): 18 s on 4 vCPUs (AMD EPYC).", "r²SCAN single point, 2 runs (28 atoms): 10 s (24 k-points, spin-polarised) and 11 s (84 k-points) on 16 vCPUs (AMD EPYC).", "r²SCAN relaxation (28 atoms, 24 k-points, 9 steps): 13 s on 16 vCPUs (AMD EPYC).", "r²SCAN single point with band energies, 3 runs (28 atoms, 24 k-points): from 9 s (bands at 17 k-points) to 17 s (bands at 71 k-points) on 16 vCPUs (AMD EPYC), summing to 36 s.", "Together these used 20 vCPU-minutes."]}}